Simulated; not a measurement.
{"property": "adsorption energy", "adsorbate": "HF", "adsorbate_name": "hydrogen fluoride", "adsorbate_formula": "HF", "surface": "bare Cu(111)", "series": ["Adsorption of the hydrides of C, N, O and F on bare Cu(111), changing the element", "Adsorption of the hydrogen halides on bare Cu(111), changing the halogen", "Adsorption of fluorinating gases on bare Cu(111), changing the gas", "Adsorption of HF on the close-packed faces of bare metals, changing the metal", "Adsorption of HF on bare Cu, changing the face", "Adsorption of HF on the metals, nitrides and oxides that meet in selective deposition, changing the surface"], "definition": "The energy of the slab with one adsorbate, less those of the relaxed clean slab and the free adsorbate, so that a negative one means binding. It has no zero-point, thermal or spin–orbit term.", "method": "Plane-wave PAW DFT, with a dipole correction and Gaussian smearing of 0.2 eV, extrapolated to none. r²SCAN+rVV10 relaxed the slabs at a cutoff of 570 eV with a shifted 2×2 mesh, and their energies are single points with a shifted 4×4 mesh. rev-vdW-DF2 and vdW-DF2 each relaxed the lowest structure and its references again, with no search of its own (so a looser form may be lower in it) and with the slab scaled to its own lattice, at 510 eV (570 for vdW-DF2). The free adsorbate is in a box, at Γ with 0.01 eV of smearing. The DFT code's cutoffs are the middle of a smooth edge, and its single points have its search for lower electronic states. The slab's runs have no spin.", "slab": "The slab was cut from the bulk crystal, with 4 atomic layers. The lowest 2 are held at the bulk's places. Its cell has 64 Cu, and one adsorbate on one side, which is 1.14 per nm².", "search": "The learned potential PET-MAD with D3 and another learned potential proposed poses from 208 starts and 40 further moves. DFT took a few steps in 10 trials, and went on to relax 3. The search was for the whole molecule, and didn't look for its reactions, whose products may lie much lower. Starts were put in contact, so a barrier may lie between the gas and a structure here.", "known_errors": "Against 16 measured energies of NH₃ and small organic molecules on Cu, Ag, Au and Pt, r²SCAN+rVV10 failed our check. It missed them by 0.22 eV on average (31% of their mean), always binding too strongly, and changes between like cases by 0.22 eV (42%). The other methods' errors in the energies were 11% in rev-vdW-DF2, 34% in vdW-DF2 and 55% in RPBE (4 cases). None of those adsorbates had F. Against the RPA on its own structures, on Cu, Ru, Mo and TiN, r²SCAN+rVV10 bound molecules more strongly by 0.42 eV on average (44%, in 38 cases), and atoms and radicals by 0.45 eV (12%, in 17). rev-vdW-DF2 did so by 21% and 13%. In 70 random cases, two searches that were at least as thorough as this one differed by over 0.05 eV in five (by up to 1.2 eV, or about 50%), and in a sixth only one of them found a minimum with the molecule whole. So a lower structure is missed in a few per cent or more. In 25 cases, 1.3 to 2 times the area moved the energy by 0.02 eV on average (1%), and 0.19 at most. On ten metallic faces two more held layers moved CO's and O's energies by 0.06 eV on average (2%), and by 0.13 at most.", "adsorption_energy_eV": {"r²SCAN+rVV10": -0.21, "rev-vdW-DF2": -0.15, "vdW-DF2": -0.14}, "agreement": "The 3 functionals agree on the sign. They span 0.07 eV, or 33% of r²SCAN+rVV10's value.", "in_r²SCAN+rVV10": {"geometry": {"about": "A bond here is a distance within 0.4 Å of the sum of two covalent radii, or 0.3 Å with H.", "binding": "No atom of it is within bonding distance of the surface, and it has no ordinary hydrogen bond.", "pair_that_comes_nearest_to_a_bond_ang": {"adsorbate F to surface Cu": 2.62}, "height_of_its_lowest_F_over_the_outermost_Cu_ang": 2.61, "its_most_changed_bonds_free_and_adsorbed_ang": {"F–H": [[0.921, 0.934]]}, "largest_move_in_the_slab_but_for_H_ang": {"Cu": 0.02}, "shortest_distance_to_its_periodic_images_ang": 9.33}, "parts_of_the_energy_eV": {"straining_the_slab": 0.0, "straining_the_adsorbate": 0.01, "joining_the_two_in_those_shapes": -0.22}, "rVV10's_term_within_the_whole_eV": -0.08, "bader_charges_e": {"net_on_the_adsorbate's_atoms": -0.05}, "dipole_of_the_free_adsorbate_debye": 1.79, "work_function_clean_and_covered_eV": [4.93, 5.08], "d_band_centre_of_the_clean_site_from_the_fermi_level_eV": {"Cu": -2.61}, "vibrations": {"about": "Harmonic and unscaled. The slab is fixed. Modes against the surface are rough, and those under 100 cm⁻¹ aren't listed.", "free_per_cm": [4092], "adsorbed_per_cm": [3807, 291, 102], "change_of_zero_point_energy_on_adsorption_eV": 0.02}, "structure": {"about": "In Å, from the slab's nearest atom, with z along the outward normal.", "cell_ang": [[10.07, 0.0, 0.0], [-5.035, 8.721, 0.0], [0.0, 0.0, 23.0]], "adsorbate": ["F -0.33 -0.19 2.59", "H -1.08 -0.63 2.25"], "nearest_atoms_of_the_slab": ["Cu 0.00 0.00 0.00", "Cu -1.27 -2.19 -0.04", "Cu -2.53 -0.01 -0.03", "Cu 1.26 -2.19 -0.03", "Cu -1.27 2.18 -0.03", "Cu -3.78 -2.18 -0.02", "Cu 2.52 0.00 -0.03", "Cu 1.26 2.18 -0.03", "Cu 0.00 -4.36 -0.02", "Cu -1.25 0.72 -2.05"]}}, "as_the_other_functionals_relaxed_it": {"rev-vdW-DF2": {"lattice_longer_by_percent": 1.3, "distance_from_its_H_to_Cu_ang": 2.6}, "vdW-DF2": {"lattice_longer_by_percent": 5.4, "distance_from_its_H_to_Cu_ang": 2.76}}, "orbital_levels_from_the_vacuum_eV": {"about": "An empty level within 1.2 eV of the vacuum is left out.", "r²SCAN+rVV10": {"free_adsorbate": {"highest_filled": -10.07}}}, "runs_below": "They are those on the slab with its adsorbate, and any that ran out of memory. The references' had like inputs, and are left out with their warnings. The first steps were stopped after six on purpose, which the DFT code can call a failure.", "run_times": ["relaxations with a learned potential, and not DFT, 2 runs (66 atoms): 1 to 15 s each on one shared H100.", "anneals by molecular dynamics, and relaxations with a learned potential, and not DFT (66 atoms): 35 s on one shared H100.", "search for poses with the learned potential PET-MAD-S 1.6.0 and D3 (66 atoms): 479 s on 16 vCPUs (AMD EPYC).", "r²SCAN+rVV10 first steps from several poses in the DFT code, 3 runs (66 atoms): 180 to 377 s each on 8 vCPUs (AMD EPYC).", "r²SCAN+rVV10 relaxation, 2 runs (66 atoms): 131 to 204 s each on 8 vCPUs (AMD EPYC).", "r²SCAN+rVV10 forces at displaced structures, for vibrations, in the DFT code (66 atoms): 391 s on 8 vCPUs (AMD EPYC).", "r²SCAN+rVV10 single point, 2 runs (66 atoms): 332 to 345 s each on 8 vCPUs (AMD EPYC).", "rev-vdW-DF2 relaxation (66 atoms): 166 s on 8 vCPUs (AMD EPYC).", "rev-vdW-DF2 single point (66 atoms): 77 s on 8 vCPUs (AMD EPYC).", "vdW-DF2 relaxation (66 atoms): 225 s on 8 vCPUs (AMD EPYC).", "vdW-DF2 single point (66 atoms): 46 s on 16 vCPUs (AMD EPYC)."]}